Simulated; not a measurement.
{"formula": "Mg3AuGa3Ge2", "space_group": "P-62m", "property": "Bader charges", "method": {"name": "r²SCAN, with Bader's analysis of the density", "program": "our DFT code", "known_error": "In our tests on over 100 crystals, our DFT code's and VASP's mean charges of an element differed by 0.01 e in the median, and by about 0.3 e at most, in perchlorates, where our DFT code's match a calculation with all the electrons."}, "notes": ["A Bader charge is not an oxidation state: in a salt it's usually smaller, and in an alloy it also counts how the atoms share the space.", "Our own script averages the atoms' charges, and gives any maximum of the density on a bond between two like atoms of a non-metal or metalloid to those atoms.", "Electrons between the atoms, as in an electride, count as an atom's unless the density has a maximum there.", "The values leave out spin–orbit coupling."], "values": {"mean_charges_e": {"Mg": 1.61, "Au": -1.74, "Ga": 0.07, "Ge": -1.65}, "mean_basin_volumes_Å3": {"Mg": 6.6, "Au": 28.1, "Ga": 18.2, "Ge": 30.8}}, "structure": {"cell": {"a": 6.798, "c": 4.1}, "sites": [["Mg", "3f", 0.4055, 0, 0], ["Au", "1a", 0, 0, 0], ["Ga", "3g", 0.7471, 0, 0.5], ["Ge", "2d", "1/3", "2/3", 0.5]], "relaxed_in": "r²SCAN", "starting_structure": "a calculated one from the Alexandria database"}, "ground_state": {"method": "r²SCAN", "program": "our DFT code", "energy_above_hull_meV_per_atom": 40, "magnetic_order": "none"}, "run_times": {"this_property": ["Our DFT code, r²SCAN single point with Bader charges (9 atoms, 768 k-points): 31 s on 4 vCPUs (AMD EPYC)."]}}